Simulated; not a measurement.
{"series": "Guests making the same hops into vacancies of amorphous Ta₃₆Si₁₄N₅₀, in which only the guest changes", "guest": "Y", "host": "amorphous Ta₃₆Si₁₄N₅₀", "what": "One Y atom on a site of Ta, hopping into a vacancy of that site's element beside it. A real glass needn't diffuse by vacancies, which can close up, above all when it's warm.", "method": "Plane-wave PAW DFT in our DFT code, in neutral cells at the host's own lattice, with a Gaussian smearing of 0.1 eV and no vibrational terms. r²SCAN relaxed the atoms to about 0.025 eV/Å, and ran climbing-image elastic bands to 0.06, at the one k-point (¼, ¼, ¼) and without the program's default test that a top has only one unstable direction. Its energies are single points with a search for lower electronic states, on a shifted 2×2×2 mesh, with a smooth cutoff centred on 510 eV, and are extrapolated to no smearing. PBEsol and RPBE have the same structures, scaled to the host's volume in that functional, with no relaxation or search of their own, so a very low barrier can come out negative. They start from r²SCAN's state, or for a foreign guest from V to Ni afresh, with a moment on it.", "search": "The learned potential PET-MAD-S 1.6 tried 24 random vacancies, each with up to three of its nearest like atoms. 20 stayed open at both ends of a hop with a barrier, and each took its easiest such hop. r²SCAN ran 12 of them for the host's own atom, and these are among those that it confirmed. So they aren't a fair sample of all its sites, and probably favour that atom over a guest. A guest starts from that atom's band. The potential also relaxed three bowed paths for it, and r²SCAN ran the lowest that went another way, if that was about as low. Other neighbours' hops, and the vacancy's way back round the guest, weren't tried.", "definitions": "The substitution energy is that of exchanging a host atom for the guest, with both elements as reservoirs. It and the binding count from any lower state to which the host relaxed once its atom was put back (host_settled_by_eV). A vacancy's formation energy is against its own element too. The binding is positive where the guest makes the vacancy cheaper to form. The barrier is the path's top over its start. The activation over the host's own atom is the guest's barrier, less that atom's on the same hop and less the binding. An element's reference is its crystal, relaxed in each functional: hexagonal close-packed Y (μB an atom: 0.7 in r²SCAN, though the real metal is no magnet); body-centred cubic Ta. A rate is (kT/h) exp(−barrier/kT), with that prefactor assumed, for a guest that is already at the start. It ignores the hop back, and so is no rate of diffusion. Neighbours lie within 0.45 Å of the sum of the two covalent radii. Charges and volumes are Bader's, and are null where the program warned of unstable basins at or beside the guest, and for Be, whose charges proved erratic. Moments are Hirshfeld's, and in a host that is otherwise no magnet a small one on the cell alone may be an artefact. atoms_near lists those within 3.6 Å of the guest, by their x, y and z from it in Å. band is at the one k-point, and gives each image's distance of the guest from its start in Å, and its energy in eV. Of the other bands, an unfinished one was usually stopped as too high, so its top is no saddle, and one to no well ends under 0.05 eV below its top. band's_warnings are the program's own codes. estimated_change_at_a_relaxed_volume_eV comes from the pressures and the bulk modulus, and isn't included in any value.", "lab_check": "This sort of host hasn't been checked. In metallic glasses, changes between guests in the main method's mean activation over the host's own atom missed those in measured activation energies of diffusion by 105% of their size.", "known_errors": "Sites differ, and one guest's barriers in one host scatter by a median 60% of their mean. A missed path leaves a barrier too high. Twice as many bowed paths from another seed moved 48 barriers by a mean of 0.000 eV (0.0% of their mean size). Going from the one k-point to the mesh moved 1309 barriers of voids and vacancies by a mean of 0.05 eV (5% of their mean size), and a 3×3×3 mesh then moved 16 voids' barriers by a mean of 0.02 eV (1% of their mean size). VASP's r²SCAN, on the same structures, differed from 23 barriers by a mean of 0.005 eV (0.5% of their mean size). The test of a top's order left 13 voids' barriers unchanged, 12 of them in metallic glasses. Three more, in trial cells of nitrides, gave no comparison, as the repeat found a lower start. No larger cell was tried.", "the_host": {"cells": "3 periodic cells with no surface, chosen from four or five for a low energy and no strong Bragg peak, though so small a cell can be partly ordered or demixed. Learned potentials quenched them from the melt (NEP89, under 1 GPa, at about 500 K/ps; PET-MAD-S 1.6 at about 200 K/ps), with springs to keep hot anions from pairing. The learned PET-MAD-S 1.6 annealed each briefly and kept whichever of 320 or more local disturbances, swaps of unlike atoms among them, lowered it, and r²SCAN relaxed it to about zero stress. Such a glass can still settle further, and a deposited film can be more porous, less pure or crystalline.", "atoms_in_a_cell": {"N": 56, "Si": 16, "Ta": 40}, "in_r²SCAN_without_spin": {"density_g_cm3": 10.23, "one_cell's_rough_bulk_modulus_GPa": 190, "states_at_the_Fermi_level_per_eV_and_atom": 0.2}}, "over_the_hops": {"on_Ta_sites": {"substitution_energy_eV": {"count": 1, "mean": {"r²SCAN": -0.55, "PBEsol": -0.26, "RPBE": -0.42}, "methods'_agreement_beyond_0.05_eV": {"on_each_member's_sign": {"agree": 1, "disagree": 0}}}, "binding_to_the_vacancy_eV": null, "barrier_eV": null, "activation_over_the_host's_own_atom_eV": null}}, "hops": [{"hop": 1, "cell": 2, "between_sites_of": "Ta", "no_barrier": "From both sites the guest relaxed to within 1 Å of one place, so it makes no hop between them.", "no_binding": "The guest's places with and without the vacancy are 2.4 Å apart, so the difference between two sites would count as binding.", "doubts": ["At the start, the guest lies over 1 Å from its place in the hop of the host's own atom."], "substitution_energy_eV": {"r²SCAN": -0.55, "PBEsol": -0.26, "RPBE": -0.42}, "barrier_of_the_host's_own_atom_eV": {"r²SCAN": 1.01, "PBEsol": 0.99, "RPBE": 1.01}, "vacancy's_formation_energy_with_no_guest_eV": {"r²SCAN": 2.25, "PBEsol": 2.56, "RPBE": 1.8}, "in_r²SCAN": {"with_no_vacancy": {"distance_from_the_site_Å": 0.4, "neighbours": {"N": {"count": 7, "shortest_Å": 2.26, "mean_Å": 2.48}, "Si": {"count": 2, "shortest_Å": 3.25, "mean_Å": 3.33}, "Ta": {"count": 9, "shortest_Å": 3.01, "mean_Å": 3.28}}, "charge_e": 1.89, "volume_Å³": 12.1, "moment_μB": 0.0}, "at_the_start": {"neighbours": {"N": {"count": 6, "shortest_Å": 2.25, "mean_Å": 2.45}, "Si": {"count": 2, "shortest_Å": 2.91, "mean_Å": 2.98}, "Ta": {"count": 6, "shortest_Å": 3.19, "mean_Å": 3.42}}, "charge_e": 2.02, "volume_Å³": 13.7, "moment_μB": 0.0, "atoms_near": "N -1.44 1.72 0.19; N -0.56 -2.20 0.07; N 1.79 -1.28 -0.74; N 1.87 1.09 0.99; N -0.35 0.22 2.40; Si 0.79 -2.64 -0.95; N -1.02 -0.82 -2.76; Si 1.04 1.18 2.62; Ta 3.18 -0.18 -0.20; Ta -2.31 0.70 2.11; Ta -3.03 0.99 -0.79; N 0.53 3.29 -0.82; Ta -2.71 -2.08 0.40; Ta 2.28 2.39 -1.00; Si -1.17 3.29 -0.53"}}}], "run_times": ["r²SCAN relaxations and elastic bands in our DFT code, for a hop into a vacancy (111 atoms): 35 s on one H200.", "searches for lower electronic states, and single points in r²SCAN, PBEsol and RPBE, in our DFT code, 3 runs (111 to 112 atoms): 42 to 115 s each on one H200.", "a search for paths on the learned potential PET-MAD-S 1.6 (111 atoms): 86 s on 4 vCPUs (AMD EPYC).", "r²SCAN relaxations and elastic bands in our DFT code, for a hop into a vacancy (111 atoms): 35 s on one H100.", "searches for lower electronic states, and single points in r²SCAN, PBEsol and RPBE, in our DFT code, 3 runs (111 to 112 atoms): 43 to 59 s each on one H100.", "r²SCAN relaxations in our DFT code, of a guest on the host's site (112 atoms): 1,411 s on 8 vCPUs (Intel Xeon).", "r²SCAN relaxation of an element's crystal in our DFT code, 2 runs (1 to 2 atoms): 11 to 22 s each on 8 vCPUs (AMD EPYC).", "PBEsol relaxation of an element's crystal in our DFT code, 2 runs (1 to 2 atoms): 8 to 14 s each on 8 vCPUs (AMD EPYC).", "RPBE relaxation of an element's crystal in our DFT code, 2 runs (1 to 2 atoms): 9 to 13 s each on 8 vCPUs (AMD EPYC)."]}